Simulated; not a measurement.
{"formula": "RbLiReCl6", "space_group": "P-31c", "property": "altermagnetism and spin splitting", "method": {"name": "r²SCAN+rVV10", "program": "dft", "known_error": "Its classing of a given order agreed with a second analysis for all 137 antiferromagnets in our tests, so it is as sure as the calculated order and structure."}, "notes": ["These values belong to the calculated collinear order, which may well not be the real one, and another order would have others.", "The values leave out spin–orbit coupling.", "The remaining notes are on the crystal's structure and ground state.", "Without a U, the gap in r²SCAN+rVV10 of a compound with moments on an open d shell can be several times too narrow.", "With spin–orbit coupling a gap in r²SCAN+rVV10 is usually too narrow, so it needn't be nearer the real one than the gap without.", "The magnetic orders were compared without spin–orbit coupling, which is strong on Re, and can change which is lowest.", "r²SCAN+rVV10 can choose the wrong magnetic order, or give one to a crystal that really has none."], "caution": "The crystal's structure or ground state is in some doubt; see the notes after the results.", "values": {"is_altermagnet": false, "largest_spin_moment_within_a_sphere_μB": 1.83}, "structure": {"cell": {"a": 6.346, "c": 14.529}, "sites": [["Rb", "2b", 0, 0, 0], ["Li", "2c", "1/3", "2/3", 0.25], ["Re", "2d", "2/3", "1/3", 0.25], ["Cl", "12i", 0.0201, 0.373, 0.6559]], "relaxed_in": "r²SCAN+rVV10", "starting_structure": "a calculated one from the Alexandria database"}, "ground_state": {"method": "r²SCAN+rVV10", "program": "dft", "energy_above_hull_meV_per_atom": 36, "magnetic_order": "antiferromagnetic"}, "notes_on_the_results": {"notes": ["In the calculated order, spins are opposed in 2/3 of the Re–Re pairs at 6.35 Å and in 1/3 at 8.14 Å. The real crystal's pattern can be another.", "It isn't an altermagnet, since a translation takes one spin's atoms to the other's, which makes the two spins' bands the same at every k-point. None of the orders that were searched is one.", "The remaining notes are on the crystal's structure and ground state.", "The ground state's band edges weren't searched for again with spin–orbit coupling, so its gap with that may be too wide."]}}